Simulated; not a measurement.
{"formula": "Au5Sb3", "space_group": "P4/mmm", "property": "orbital make-up of the electronic states", "method": {"name": "r²SCAN, with Löwdin's projections of the states", "program": "our DFT code", "known_error": "In our tests on 61 crystals, our DFT code and VASP agreed within 0.05 eV on a centre and 1 point on a share nine times in ten, but another choice of orbitals often changes a share by 10 to 60% of itself, and typically moves a centre by 0.1 eV, or by 0.3 for an early metal's d and 0.7 for a metal's p."}, "notes": ["Our DFT code projects the states on free atoms' orbitals, made orthogonal by Löwdin's method, and our own script averages over energy, so counts and shares are approximate.", "A shell's centre is the mean energy of the middle 80% of its filled states, over all its element's atoms, and its marks are the means around their 10% and 90% points. Its count includes its share of the bonds, so a formally empty shell has one too.", "Energies are from the Fermi level, and states are counted down to −12 eV, or −17 for Sb 5s and Sb 5p. A shell may have gaps between its marks, so its centre is a mean and needn't be a level. Weight in a distant band can pull a mark far out, and the centre too.", "Densities of states are of both spins, and are converged to about 5%, except beside narrow peaks and in dips. Those at the Fermi level are averaged over about 0.1 eV, so beside a steep edge they take in its tail.", "The rest of the states lies in shells that aren't named, such as most elements' outer s, or in no orbital, as between the atoms. Most metals' empty p shells aren't projected on, so their neighbours' counts and shares take in part of that weight.", "These states are calculated without spin–orbit coupling, which would split Au 5d and Sb 5p."], "structure": {"cell": {"a": 7.731, "c": 2.961}, "sites": [["Au", "1a", 0, 0, 0], ["Au", "4k", 0.2347, 0.2347, 0.5], ["Sb", "1d", 0.5, 0.5, 0.5], ["Sb", "2e", 0, 0.5, 0.5]], "relaxed_in": "r²SCAN", "starting_structure": "a calculated one from the Alexandria database"}, "values": {"filled_shells": {"Au 5d": {"electrons_per_atom": 9.7, "centre_eV": -4.33, "lower_mark_eV": -5.8, "upper_mark_eV": -2.7}, "Sb 5s": {"electrons_per_atom": 1.8, "centre_eV": -9.46, "lower_mark_eV": -11.7, "upper_mark_eV": -2.9}, "Sb 5p": {"electrons_per_atom": 3.3, "centre_eV": -3.67, "lower_mark_eV": -7.3, "upper_mark_eV": -0.6}}, "states_at_the_fermi_level_per_eV_per_atom": 0.35, "mean_states_per_eV_per_atom_in_ranges_from_the_fermi_level": {"−1.5 to 0 eV": 0.44, "−0.3 to 0 eV": 0.36, "0 to 0.3 eV": 0.34, "0 to 1.5 eV": 0.37}, "shares_at_the_fermi_level_percent": {"Sb 5p": 50, "Au 5d": 16, "Sb 5s": 5, "the rest": 28}, "states_at_the_fermi_level_per_eV_per_atom_of_its_element": {"Au 5d": 0.089, "Sb 5s": 0.05, "Sb 5p": 0.47}}, "ground_state": {"method": "r²SCAN", "program": "our DFT code", "energy_above_hull_meV_per_atom": 87, "magnetic_order": "none"}, "notes_on_the_results": {"notes": ["Within 1.5 eV of the Fermi level the density of states, per eV and atom and averaged over about 0.1 eV, is highest (0.51) at −1.35 eV. Within 1.5 eV of the Fermi level it is lowest (0.33) at +0.25 eV.", "The remaining notes are on the crystal's structure and ground state.", "The crystal's relaxation began in space group Pmm2 with 8 atoms in the primitive cell, and ended within 0.03 Å of the higher symmetry of space group P4/mmm."]}, "run_times": {"this_property": ["Our DFT code, r²SCAN single point with density of states (8 atoms, 300 k-points, 1,782-point k-mesh for the density of states): 30 s on 16 vCPUs (AMD EPYC)."]}}